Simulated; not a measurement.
{"property": "XPS core-level shifts at a defect", "host": "monoclinic HfO₂", "formula": "HfO2", "space_group": "P2_1/c", "defect": "Ti on a site of Hf next to an interstitial N", "symbol": "Ti_Hf–N_i(-1)", "charge": -1, "series": ["Core-level shifts of Ti in monoclinic HfO₂", "Core-level shifts of N in monoclinic HfO₂", "Core-level shifts of the host's atoms around a guest on a site of Hf next to an interstitial N in monoclinic HfO₂"], "method": "Every value is calculated by DFT, and not measured, in the plane-wave PAW program VASP 6.6.1. The cell has 144 sites, on a lattice from r²SCAN in our DFT code, with one mean-value k-point, a cutoff of 410 eV and the PAW files Hf_sv_GW, N, O and Ti_sv. The start is the lowest state of this charge in an earlier search of many sites, shapes and spins, in r²SCAN and HSE06. Its relaxation is in the meta-GGA r²SCAN, as a closed shell. That state's bonds, charges and core levels are used to choose at most three atoms, within 5.5 Å of the defect. On that structure, r²SCAN, the screened hybrid HSE06 and the GGA PBEsol give each one's binding energy as the difference of two total energies (ΔSCF), without and with a whole core hole. Its electron leaves the cell, the valence electrons relax, and the atoms and the other core electrons are held. The hole has no spin, and there is no spin–orbit coupling. Such an energy holds a constant of the PAW file, so only its shift is given, from a reference in the same supercell. Our own code aligns each cell with the perfect one by its far atoms' core levels, and takes out the potential of a charged defect's images, as Kumagai and Oba's point charges (Phys. Rev. B 89, 195205) in the crystal's calculated static permittivity. Bader charges are from critic2, with the smooth valence density summed in the whole density's basins, so they can differ from all-electron ones. The warm-ups start from neutral atoms' density, which in a charged cell draws a harmless warning from VASP's mixer (BRMIX).", "definitions": "A positive shift is to a higher binding energy. It's that between two peaks of one sample, with one Fermi level, in the limit of few defects. A defect that moves the Fermi level also moves all the peaks together, which isn't counted. A charged defect's own potential is counted, with no screening by free carriers or by a nearby defect of the other sign. The initial-state part is from the Kohn–Sham core level in the ground state, and the screening part is the rest, which is negative where the electrons screen the hole better than at the reference. The final state is the one that an SCF with a closed shell reached, and there are no satellites, widths or intensities. Few atoms lie beside a dilute defect, so a shift doesn't show that its peak could be seen. A small v is a vacancy.", "lab_check": "This method missed its lab check, whose mark was a mean miss of 25%. On 36 shifts of a host's atom with one or two known bonds changed, r²SCAN's mean miss was 0.63 eV, or 56% of the measured shifts' mean size (59% in HSE06 and 52% in PBEsol). Of the 34 that were measured at 0.3 eV or more, it gave 33 the right sign and 1 almost no shift, but it gave the smaller shift of Si–H in silicon the wrong sign. All are lines of O, C, Si, Ge or As, so no metal's line was checked, and none was measured at a lone defect in a bulk crystal. They are of the same bond at a surface, at an interface or in a film, where its strain, screening and charge differ. Our shift was too large in 13 of the 14 where our defect was charged (mostly O–H), and too small in 15 of the 22 where it was neutral. On 6 shifts between two forms of a guest, mostly in heavily doped or implanted samples, r²SCAN's mean miss was 2.55 eV (89%), with every sign right. Most of that miss is from two shifts in SiO₂ between forms of opposite charge, which it made about 2.5 times too large.", "known_error": "In our tests in r²SCAN, a cell about twice as large moved 35 shifts at 16 charged defects by a mean 0.02 eV (1.5% of their mean size) and at most 0.08, and 12 shifts at 6 neutral ones by a mean 0.04 eV (6%) and at most 0.15, at a deep defect in silicon. A cutoff of 600 eV with harder PAW files for the light elements moved 20 shifts by a mean 0.01 eV (0.7%). Like atoms' core levels in the perfect cells differ by up to 0.04 eV, and mostly by under 0.01, so a shift of under 0.1 eV means little. Searching 61 defects again, with three times the random moves, found a lower state at 7 of their 183 stable charges (4%).", "lines": [{"line": "Ti 2p", "atom": "Ti2", "which": "the defect's own Ti", "neighbours_in_r²SCAN": "7 O at 1.94 to 2.50 Å and 1 N at 1.98 Å", "Bader_charge_in_r²SCAN_e": 2.23, "against": "the line of Ti_Hf(0) in the same crystal", "shift_eV": {"r²SCAN": -1.04, "HSE06": -1.18, "PBEsol": -0.97}, "agreement_between_methods": "The three methods agree on the sign. They span 0.21 eV, or 20% of their mean size.", "parts_in_r²SCAN_eV": {"initial_state": -0.94, "screening": -0.1}, "alignment_and_images_included_in_r²SCAN_eV": -0.12, "reference_sites_in_r²SCAN": [{"neighbours": "7 O at 1.89 to 2.31 Å", "Bader_charge_e": 2.32}]}, {"line": "N 1s", "atom": "N3", "which": "the defect's own N", "neighbours_in_r²SCAN": "1 O at 1.46 Å, 1 Ti at 1.98 Å and 2 Hf at 2.17 to 2.22 Å", "Bader_charge_in_r²SCAN_e": -0.85, "against": "the line of N_O(-1) in the same crystal", "shift_eV": {"r²SCAN": 2.3, "HSE06": 2.33, "PBEsol": 2.21}, "agreement_between_methods": "The three methods agree on the sign. They span 0.12 eV, or 5% of their mean size.", "parts_in_r²SCAN_eV": {"initial_state": 2.18, "screening": 0.12}, "alignment_and_images_included_in_r²SCAN_eV": 0.01, "reference_sites_in_r²SCAN": [{"neighbours": "4 Hf at 2.10 to 2.17 Å and 4 O at 2.57 to 2.70 Å", "Bader_charge_e": -1.7}]}, {"line": "O 1s", "atom": "O1", "which": "part of the defect itself, on no site of O's own or sharing one", "neighbours_in_r²SCAN": "1 N at 1.46 Å, 1 Ti at 1.95 Å and 2 Hf at 2.17 to 2.72 Å", "Bader_charge_in_r²SCAN_e": -0.8, "against": "the mean line of O's sites in the perfect crystal", "shift_eV": {"r²SCAN": 0.92, "HSE06": 0.92, "PBEsol": 0.97}, "agreement_between_methods": "The three methods agree on the sign. They span 0.05 eV, or 5% of their mean size.", "parts_in_r²SCAN_eV": {"initial_state": 1.16, "screening": -0.24}, "alignment_and_images_included_in_r²SCAN_eV": -0.16, "reference_sites_in_r²SCAN": [{"share": 0.5, "neighbours": "4 Hf at 2.14 to 2.25 Å", "Bader_charge_e": -1.35, "shift_from_the_mean_eV": 0.24}, {"share": 0.5, "neighbours": "3 Hf at 2.04 to 2.14 Å", "Bader_charge_e": -1.29, "shift_from_the_mean_eV": -0.24}]}], "structure_in_r²SCAN": {"shape": "One O lies between the sites, with 1 N at 1.46 Å, 1 Ti at 1.95 Å, 2 Hf at 2.17 to 2.72 Å and 5 O at 2.33 to 2.67 Å. One Ti lies on a 7-fold site of Hf, with 7 O at 1.94 to 2.50 Å and 1 N at 1.98 Å. One N lies on a 3-fold site of O, with 1 O at 1.46 Å, 1 Ti at 1.98 Å and 2 Hf at 2.17 to 2.22 Å. The site of O that holds N is of kind 2 of 2, which has 3 Hf at 2.04 to 2.14 Å in the perfect crystal.", "largest_force_eV_per_Å": 0.04, "triplet_above_the_closed_shell_at_this_structure_and_k_point_eV": 2.7, "nearest_and_most_shifted_atoms": {"columns": "atom, x, y and z (Å from the defect's middle), Bader charge (e), and initial-state shift (eV; Hf 4f, N 1s, O 1s and Ti 2p) from its own site in the perfect crystal, or for one of the defect's own atoms from its reference", "rows": ["O1 -0.424 -0.215 0.811 -0.80 +1.16", "Ti2 0.710 -0.695 -0.698 +2.23 -0.94", "N3 -0.287 0.911 -0.113 -0.85 +2.18", "O4 -0.839 -1.813 -1.030 -1.23 -0.03", "O5 0.082 -0.053 -2.580 -1.25 -0.19", "O6 1.466 -2.092 0.739 -1.33 -0.34", "Hf7 -2.161 2.001 -0.238 +2.61 -0.23", "Hf8 0.354 1.476 1.934 +2.61 -0.34", "O9 2.336 0.439 -1.597 -1.34 -0.32", "O10 1.876 -2.196 -1.843 -1.33 -0.27", "O11 -0.991 0.283 3.011 -1.27 -0.54", "O12 2.054 0.472 1.059 -1.32 -0.62", "O13 -1.353 2.625 1.629 -1.30 -0.20", "O14 -1.350 -2.559 1.696 -1.29 -0.16", "Hf15 -2.463 -1.004 2.422 +2.65 -0.03", "O16 -0.931 3.462 -0.934 -1.29 -0.10", "Hf17 2.566 -1.049 2.381 +2.64 -0.30", "Hf18 -0.081 -0.595 4.636 +2.64 -0.29"]}, "references": {"N_O(-1)": "One N lies on a 4-fold site of O, with 4 Hf at 2.10 to 2.17 Å and 4 O at 2.57 to 2.70 Å. The site of O that holds N is of kind 1 of 2, which has 4 Hf at 2.14 to 2.25 Å in the perfect crystal.", "Ti_Hf(0)": "One Ti lies on a 7-fold site of Hf, with 7 O at 1.89 to 2.31 Å."}, "primitive_cell_Å": ["5.1136 0.0000 -0.0068", "0.0000 5.1816 0.0000", "-0.8647 0.0000 5.2237"], "supercell_matrix": [[-1, 2, -1], [1, 2, 1], [2, -1, -1]], "nearest_image_Å": 12.4}, "run_times": ["r²SCAN relaxation in VASP, with core levels and a triplet's single point, 3 runs (144 to 145 atoms): 472 to 1,497 s each on 16 vCPUs (AMD EPYC, Intel Xeon).", "r²SCAN relaxation of the perfect cell in VASP, with core levels and Bader charges (144 atoms): 341 s on 16 vCPUs (AMD EPYC).", "r²SCAN single point in VASP, and its Bader charges in critic2, 4 runs (144 to 145 atoms): 270 to 400 s each on 16 vCPUs (AMD EPYC, Intel Xeon).", "r²SCAN single points without a core hole and with each, in VASP, from a semilocal warm-up, 4 runs (144 to 145 atoms): 404 to 1,789 s each on 16 vCPUs (AMD EPYC).", "HSE06 single point without a core hole, in VASP, from a semilocal warm-up, 4 runs (144 to 145 atoms): 1,096 to 2,131 s each on 16 vCPUs (AMD EPYC, Intel Xeon).", "HSE06 single point with a core hole, in VASP, from a semilocal warm-up, 7 runs (144 to 145 atoms): 1,254 to 13,012 s each on 16 vCPUs (AMD EPYC, Intel Xeon).", "PBEsol single points without a core hole and with each, in VASP, from a semilocal warm-up, 4 runs (144 to 145 atoms): 426 to 1,034 s each on 16 vCPUs (AMD EPYC).", "PBEsol single point without a core hole, in VASP, from a semilocal warm-up (144 atoms): 222 s on 16 vCPUs (AMD EPYC)."]}